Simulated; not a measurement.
{"formula": "C6H10O2S", "space_group": "Pnma", "property": "electric field gradients and quadrupole couplings", "method": {"name": "r²SCAN+rVV10", "program": "dft", "known_error": "In our tests on 74 crystals, 83 quadrupole couplings of various elements lay typically 10% from the measured ones, and within 25% four times in five, though small ones can be far off."}, "notes": ["The gradients are for atoms at rest. Vzz is the tensor's principal value of largest size. A coupling is the size of eQVzz/h, for the isotope's tabulated quadrupole moment Q (Stone, IAEA, INDC(NDS)-0833, 2021). A site's number counts its element's sites in the structure's order.", "Our tests had no ²H. Where water or a CH₃, NH₃ or NH₄ group turns, a measured coupling is an average, and can be far smaller.", "The remaining notes are on the crystal's structure and ground state.", "In a crystal of molecules, the gap in r²SCAN+rVV10 was typically 35 to 45% narrower than by G₀W₀ in our tests."], "caution": "Some of these results are doubtful; see the notes after them.", "values": {"sites": {"C1": {"Vzz_1e21_V_per_m2": 0.8, "asymmetry": 0.69}, "C2": {"Vzz_1e21_V_per_m2": 0.51, "asymmetry": 0.54}, "C3": {"Vzz_1e21_V_per_m2": 2.38, "asymmetry": 0.59}, "C4": {"Vzz_1e21_V_per_m2": -2.61, "asymmetry": 0.22}, "C5": {"Vzz_1e21_V_per_m2": 1.07, "asymmetry": 0.33}, "C6": {"Vzz_1e21_V_per_m2": 2.98, "asymmetry": 0.61}, "H1": {"Vzz_1e21_V_per_m2": 2.81, "asymmetry": 0.04, "isotope": "2H", "quadrupole_coupling_size_MHz": 0.194, "highest_NQR_line_MHz": 0.148}, "H2": {"Vzz_1e21_V_per_m2": 2.84, "asymmetry": 0.04, "isotope": "2H", "quadrupole_coupling_size_MHz": 0.196, "highest_NQR_line_MHz": 0.149}, "H3": {"Vzz_1e21_V_per_m2": 2.81, "asymmetry": 0.02, "isotope": "2H", "quadrupole_coupling_size_MHz": 0.195, "highest_NQR_line_MHz": 0.147}, "H4": {"Vzz_1e21_V_per_m2": 2.73, "asymmetry": 0.02, "isotope": "2H", "quadrupole_coupling_size_MHz": 0.189, "highest_NQR_line_MHz": 0.143}, "H5": {"Vzz_1e21_V_per_m2": 2.61, "asymmetry": 0.04, "isotope": "2H", "quadrupole_coupling_size_MHz": 0.18, "highest_NQR_line_MHz": 0.137}, "H6": {"Vzz_1e21_V_per_m2": 2.64, "asymmetry": 0.01, "isotope": "2H", "quadrupole_coupling_size_MHz": 0.182, "highest_NQR_line_MHz": 0.137}, "O": {"Vzz_1e21_V_per_m2": 11.8, "asymmetry": 0.09, "Vzz_axis": "towards a neighbouring S", "isotope": "17O", "quadrupole_coupling_size_MHz": 7.29, "highest_NQR_line_MHz": 2.18}, "S": {"Vzz_1e21_V_per_m2": 1.33, "asymmetry": 0.92, "isotope": "33S", "quadrupole_coupling_size_MHz": 2.23, "highest_NQR_line_MHz": 1.26}}}, "structure": {"cell": {"a": 12.214, "b": 7.423, "c": 7.373}, "sites": [["C", "4c", 0.0641, 0.25, 0.0954], ["C", "4c", 0.0984, 0.25, 0.2935], ["C", "4c", 0.3576, 0.25, 0.9142], ["C", "4c", 0.4035, 0.25, 0.6157], ["C", "4c", 0.4396, 0.25, 0.4246], ["C", "4c", 0.4511, 0.25, 0.7798], ["H", "4c", 0.0376, 0.25, 0.6877], ["H", "4c", 0.1873, 0.25, 0.3072], ["H", "8d", 0.0668, 0.1311, 0.3637], ["H", "8d", 0.0982, 0.1319, 0.0267], ["H", "8d", 0.0957, 0.6325, 0.8555], ["H", "8d", 0.1528, 0.6286, 0.496], ["O", "8d", 0.2102, 0.0839, 0.6897], ["S", "4c", 0.2709, 0.25, 0.7148]], "relaxed_in": "r²SCAN+rVV10", "starting_structure": "a measured one from the Crystallography Open Database"}, "ground_state": {"method": "r²SCAN+rVV10", "program": "dft", "energy_above_hull_meV_per_atom": 211, "magnetic_order": "none"}, "notes_on_the_results": {"notes": ["Among the atoms of O, Vzz lies along 4 different directions.", "By Löwdin's projections, O's p orbital along the axis of Vzz holds 1.45 electrons, and the two across it 1.75 each on average. These counts move charge from anions to cations, so they compare only between sites with like neighbours, and to about 0.03 electron. In our tests such counts followed large changes of a gradient, but not always those of about 10%.", "Where the asymmetry is near 1, Vzz's sign and axis say little.", "The remaining notes are on the crystal's structure and ground state.", "Its volume ends 9% smaller than in the measured structure from which it began. The calculation leaves out thermal and zero-point expansion."]}, "run_times": {"this_property": ["r²SCAN+rVV10 single point with electric field gradients (76 atoms, 75 k-points): 11 s on 16 vCPUs (AMD EPYC).", "r²SCAN+rVV10 single point (76 atoms, 75 k-points): 25 s on 16 vCPUs (AMD EPYC).", "Together these used 9.6 vCPU-minutes."]}}